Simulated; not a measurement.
{"formula": "HfCoNiCu", "space_group": "Pmmm", "property": "optical response and colour of a metal", "method": {"name": "r²SCAN", "program": "dft", "known_error": "In our tests on 21 metals, its reflectance near 633 nm missed the measured one by 4 percentage points in the median, but by 19 to 28 in copper, TiN and AuAl₂, and in an earlier test by 38 in VN."}, "notes": ["The spectrum is that of independent particles, without local fields or spin–orbit coupling. The free electrons' damping isn't calculated, but taken as 0.1 eV. The transitions between bands are smeared by 0.1 eV, and their lifetimes, which would smooth peaks and dips, are left out.", "A reflectance is a flat surface's at normal incidence, and the colour is that of its mirror reflection in daylight. They and ε are means over polarisations. The film is free-standing and has that mean ε, and the sunlight is AM1.5G. The sphere is far smaller than the wavelength, and a value for a range is a mean over photon energy.", "r²SCAN puts the filled d bands of Cu too high, so any transitions from them begin too low, in a true metal by some tenths of an eV.", "The lowest plasmon is taken as the first energy at which ε₁ rises through zero with an ε₂ under 2, or under 5 if that zero is sharp. The strongest peak of energy loss can lie far higher. Over 8 eV ε₁ often grazes zero, so the plasmon can be many eV wide, and another zero could have counted. Its energy hasn't been tested against measurement.", "The remaining notes are on the crystal's structure and ground state.", "r²SCAN puts the magnetic metals Cr, Fe and Co too low in energy beside many of their compounds, so one that has been made can seem unstable, most of all where that element is among its competing phases."], "structure": {"cell": {"a": 3.475, "b": 3.752, "c": 3.93}, "sites": [["Hf", "1a", 0, 0, 0], ["Co", "1f", 0.5, 0.5, 0], ["Ni", "1d", 0.5, 0, 0.5], ["Cu", "1g", 0, 0.5, 0.5]], "relaxed_in": "r²SCAN", "starting_structure": "a calculated one from the Alexandria database"}, "values": {"unscreened_plasma_energy_of_free_electrons_eV": 2.53, "least_unscreened_plasma_energy_over_polarisations_eV": 2.22, "polarisation_of_plasmon_and_onset": "along b", "lowest_plasmon_eV": 15.77, "interband_onset_eV": null, "reflectance_percent": {"450 nm": 58, "550 nm": 63, "633 nm": 63, "650 nm": 62}, "permittivity_at_633_nm": {"ε1": 7.9, "ε2": 43}, "interband_ε2": {"0.5 eV": 6.7, "0.75 eV": 15, "1 eV": 22, "1.25 eV": 39, "1.5 eV": 49, "2 eV": 43, "3 eV": 24, "5 eV": 8.4}, "colour_CIELAB": {"L*": 83, "a*": 1, "b*": 3, "C*": 3}, "sunlight_absorbed_by_an_opaque_piece_percent": 40, "daylight_through_a_10_nm_film_percent": 12, "width_of_hyperbolic_range_eV": 0.0, "absorption_of_a_small_sphere_in_water_um2_per_um3": {"400 to 700 nm": 9.2, "700 to 1350 nm": 2.0}, "mean_interband_ε2_from_800_to_2500_nm": 27}, "ground_state": {"method": "r²SCAN", "program": "dft", "energy_above_hull_meV_per_atom": 117, "magnetic_order": "none"}, "notes_on_the_results": {"notes": ["The free electrons' plasma energy is 2.53 eV (2.2 along a, 2.7 along b and 2.7 along c). The plasmon is given for light polarised along b, where the crystal conducts best. That polarisation's ε₁ first rises through zero at 0.40 eV, but with an ε₂ of 15 that is too damped to count as a plasmon. The lowest zero that is sharp, or has little loss, is the plasmon at 15.77 eV.", "Up to 8 eV, the mean ε₂ of the transitions between bands has a local peak of 49 at 1.5 eV. For light polarised along b, the ε₂ of the transitions between bands is already over 1 at 0.3 eV, the lowest energy that is looked at, so no onset is given. A clear window, in which it stays under 1 just above the plasmon, is looked for only where the plasmon lies under 5 eV.", "At 633 nm, depending on the polarisation, it reflects 64% along a, 63% along b and 62% along c, a contrast of 3 points by the unrounded values.", "The absorption of a small sphere of it in water has no strong, clear peak between 0.5 and 5 eV, but rises to 59 μm² per μm³ by 5 eV. The sphere's plasmon needs ε₁ near −3.5 and a small ε₂.", "From 2.40 eV to 2.77 eV, ε₁ is negative for one polarisation and positive for another, and that is the widest of several such stretches. But to count as hyperbolic it has to be larger in size than ε₂ in both, and no such range is 0.05 eV wide. Within that stretch it comes nearest at 2.52 eV, where ε is 3.8 + 29i along a, −5.9 + 29i along b and −2.2 + 23i along c.", "The remaining notes are on the crystal's structure and ground state.", "Spin–orbit coupling takes the ground state's density of states at the Fermi level from 0.15 to 0.20 per eV per atom."]}, "run_times": {"this_property": ["r²SCAN single point with independent-particle optics (4 atoms, 1,152 k-points, 576-point k-mesh for the optics, 73 bands, k·p interpolation between the k-points): 50 s on 4 vCPUs (AMD EPYC)."]}}